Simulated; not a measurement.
{"formula": "CaNp(PO4)2", "space_group": "C2", "property": "refractive index and optical absorption", "method": {"name": "r²SCAN by independent particles, moved to HSE06's gap, without excitons, local fields, phonons or spin–orbit coupling", "program": "dft", "known_error": "We have no test on magnets, and in our tests on 54 other crystals with direct gaps over 1.2 eV, it missed the refractive index measured below the gap by 3% on average."}, "notes": ["Spin–orbit coupling, which is left out, splits a partly filled f shell, and may change the gap and this spectrum markedly.", "The onsets share the error of HSE06's gap. We have no test on such magnets, and in our tests on four magnetic dioxides of actinides HSE06 missed the measured gap by 0.3 eV on average.", "Coordinates of k are in the reciprocal axes of the conventional cell.", "The remaining notes are on the crystal's structure and ground state.", "A partly filled 5f shell has several states in r²SCAN, and a calculation can end in one that is up to 0.1 eV per atom above the lowest, with another gap and another ranking of the magnetic orders.", "The ground state's moments on neptunium are the spins alone, without the orbital moments that spin–orbit coupling brings. The real moments on neptunium, and their order, may be quite different, or they may vanish.", "r²SCAN puts the filled 5f levels of neptunium too high and the empty ones too low, so the real gap may be much wider than r²SCAN's, as it was by 1.5 to 2 eV in our tests of three dioxides.", "With spin–orbit coupling a gap in r²SCAN is usually too narrow, so it needn't be nearer the real one than the gap without.", "r²SCAN can choose the wrong magnetic order, or give one to a crystal that really has none."], "caution": "Some of these results are doubtful; see the notes after them.", "values": {"refractive_index_at_long_wavelengths": 1.77, "electronic_permittivity": 3.12, "refractive_index_at_589_nm": 1.79, "refractive_index_at_589_nm_by_polarisation": {"at 4° from a": 1.76, "nearly perpendicular to the ac plane": 1.8, "along c": 1.82}, "birefringence_at_long_wavelengths": 0.058, "birefringence_at_589_nm": 0.059, "abbe_number": 39, "onset_of_direct_absorption_at_1_per_μm_eV": 3.63, "onset_above_band_gap_eV": 0.11, "onset_of_direct_absorption_at_10_per_μm_eV": 5.12, "direct_absorption_at_589_nm_per_μm": 0, "efficiency_of_an_ideal_solar_cell_0.5_μm_thick_by_direct_absorption_percent": 0.9}, "structure": {"cell": {"a": 7.527, "b": 5.018, "c": 7.984, "beta": 90.27}, "sites": [["Ca", "2a", 0, 0, 0], ["Np", "2b", 0, 0.9998, 0.5], ["P", "4c", 0.1134, 0.4371, 0.7501], ["O", "4c", 0.0513, 0.2517, 0.2641], ["O", "4c", 0.0622, 0.7329, 0.733], ["O", "4c", 0.2067, 0.3744, 0.9124], ["O", "4c", 0.2179, 0.3508, 0.5887]], "relaxed_in": "r²SCAN", "starting_structure": "a calculated one from the Open Quantum Materials Database"}, "ground_state": {"method": "r²SCAN", "program": "dft", "energy_above_hull_meV_per_atom": 36, "magnetic_order": "ferromagnetic", "kind_of_order_is_decided_in_this_method": false}, "notes_on_the_results": {"notes": ["Every transition is moved up by 2.09 eV, which makes the least direct gap 3.52 eV, as in HSE06. That is also its band gap.", "The transition across r²SCAN's least direct gap, at the zone-boundary point k = (0.5, 0.5, 0), is forbidden or nearly so: its Kane energy 2|p|²/m is under 0.01 eV. No transition at that point up to 3.0 eV higher has a mean Kane energy of 1 eV.", "Some polarisation reaches 1 per μm at 3.54 eV, and each has done so by 3.68 eV. But they don't all reach it at once until 3.98 eV.", "Up to 11 eV, the mean ε₂, smoothed by 0.1 eV, has peaks of 0.27 at 3.9 eV, 1.3 at 6.2 eV, 1.3 at 7.6 eV and 0.84 at 8.5 eV.", "The shift exceeds the gap that it corrects, so the strength of the absorption near the edge is uncertain. Where that absorption is strong, the index is uncertain too, even at long wavelengths. In a magnet one shift for all transitions is crude, and those within an ion's own shell, which colour many such crystals, are missing. Its magnetic order, with its orbitals, has less symmetry than the given structure, and so adds to any difference between polarisations. Domains, or warmth, would average that part out. With Np, spin–orbit coupling could lower the edge by anything from almost nothing to about 1.2 eV, and no value from this spectrum is corrected for that. If p, d or f levels of Np form a band edge, spin–orbit coupling mixes them, which can brighten a weak or forbidden transition, though not one that parity forbids, and can shrink the spread between polarisations. r²SCAN misplaces the f levels of Np, so the transitions from or to them are unreliable.", "The remaining notes are on the crystal's structure and ground state.", "The crystal lies 36 meV per atom above another structure of this formula, one from the Materials Project in space group P-1.", "The magnetic order is undecided, since an order that lay near or below parallel spins in rougher runs has no final run on this structure.", "A distortion to a lower symmetry strains the crystal by up to 0.5% and shifts atoms by up to 0.05 Å, which is averaged out in the structure that is given."]}, "run_times": {"this_property": ["HSE06 single point with band energies, 2 runs (12 atoms, 48 k-points, bands at 6 k-points, spin-polarised): 2.9 to 5.7 min each on 16 vCPUs (Intel Xeon).", "PBEsol+U single point, 2 runs (12 atoms, 18 k-points, spin-polarised): 11 to 73 s each on 4 vCPUs (Intel Xeon).", "PBEsol+U search for the lowest filling of the orbitals (12 atoms, 18 k-points, spin-polarised, light settings): 1.8 min on 4 vCPUs (Intel Xeon).", "r²SCAN single point with independent-particle optics, 2 runs (12 atoms, 256 k-points, spin-polarised): 5.0 min (1 k-point for the optics, 33 empty bands) and 13 min (52 empty bands, k·p interpolation between the k-points) on 16 vCPUs (Intel Xeon).", "Together these used 7.3 vCPU-hours."]}}